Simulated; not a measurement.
{"formula": "NbNi2Pt6", "space_group": "C2/m", "property": "electric field gradients and quadrupole couplings", "method": {"name": "r²SCAN", "program": "our DFT code", "known_error": "These runs use our DFT code's usual PAW data, as the ground state did."}, "notes": ["The gradients are for atoms at rest. Vzz is the tensor's principal value of largest size. A coupling is the size of eQVzz/h, for the isotope's tabulated quadrupole moment Q (Stone, IAEA, INDC(NDS)-0833, 2021). A site's number counts its element's sites in the structure's order.", "Spin–orbit coupling is left out, which can move the gradients at and beside Pt. In our tests it moved some heavy elements' by next to nothing, and Bi's in Bi₂Se₃ by over half.", "The gradients are those of the magnetic state, whose order, uneven filling of the orbitals or slight distortion can give a site a gradient or an asymmetry that the structure's symmetry forbids. Where it makes a site's atoms differ, the largest is given. An NQR line leaves out the hyperfine field of that order, which would split it.", "The remaining notes are on the crystal's structure and ground state.", "r²SCAN can give a metal moments that are too large, or that the real one lacks, and can choose the wrong order."], "caution": "Some of these results are doubtful; see the notes after them.", "structure": {"cell": {"a": 11.651, "b": 3.84, "c": 6.187, "beta": 108.89}, "sites": [["Nb", "2a", 0, 0, 0], ["Ni", "4i", 0.447, 0, 0.6657], ["Pt", "4i", 0.1058, 0, 0.6681], ["Pt", "4i", 0.2182, 0, 0.3346], ["Pt", "4i", 0.342, 0, 0.9965]], "relaxed_in": "r²SCAN", "starting_structure": "a calculated one from the Alexandria database"}, "values": {"sites": {"Nb": {"Vzz_1e21_V_per_m2": -3.53, "asymmetry": 0.78, "isotope": "93Nb", "quadrupole_coupling_size_MHz": 27.3, "highest_NQR_line_MHz": 4.32}, "Ni": {"Vzz_1e21_V_per_m2": -5.51, "asymmetry": 0.5, "isotope": "61Ni", "quadrupole_coupling_size_MHz": 21.6, "highest_NQR_line_MHz": 11.2}, "Pt1": {"Vzz_1e21_V_per_m2": -3.26, "asymmetry": 0.66, "Vzz_axis": "towards a neighbouring Pt"}, "Pt2": {"Vzz_1e21_V_per_m2": 7.36, "asymmetry": 0.0, "Vzz_axis": "at 23° to its shortest bond (to Nb)"}, "Pt3": {"Vzz_1e21_V_per_m2": -8.23, "asymmetry": 0.48, "Vzz_axis": "at 87° to its shortest bond (to Nb)"}}}, "ground_state": {"method": "r²SCAN", "program": "our DFT code", "energy_above_hull_meV_per_atom": 46, "magnetic_order": "antiferromagnetic", "kind_of_order_is_decided_in_this_method": false}, "notes_on_the_results": {"notes": ["By Löwdin's projections in our DFT code, Pt1's d orbitals hold 8.98 electrons, and dxy + dx²−y² − (dxz + dyz)/2 − dz² is +0.01, with z along the axis of Vzz; Pt2's d orbitals hold 8.96 electrons, and dxy + dx²−y² − (dxz + dyz)/2 − dz² is +0.01, with z along the axis of Vzz; Pt3's d orbitals hold 8.94 electrons, and dxy + dx²−y² − (dxz + dyz)/2 − dz² is −0.01, with z along the axis of Vzz. These counts move charge from anions to cations, so they compare only between sites with like neighbours, and to about 0.03 electron. A positive imbalance makes Vzz more positive, but uneven p orbitals, which aren't counted, often outweigh it.", "The gradient at Pt1, Pt2 and Pt3 is what is left of large parts that cancel.", "The gradient at Ni is less sure than the known error says. In our repeats of gradients over 0.3 × 10²¹ V/m² that passed our other checks, our DFT code's and VASP's sizes differed by over a quarter at 17 of 48 sites of Ni, against 4% of the sites of most other elements.", "At Nb and Ni, a coarser mesh of k-points may change the gradient by up to a quarter, or by 0.04 × 10²¹ V/m² where it is small.", "We haven't compared a gradient at Pt1, Pt2 and Pt3 with measurement, so the known error doesn't cover it.", "The remaining notes are on the crystal's structure and ground state.", "The magnetic order is undecided, since the lowest states are too close to rank with confidence."]}, "run_times": {"this_property": ["Our DFT code, r²SCAN single point with electric field gradients (18 atoms, 780 k-points, spin-polarised): 4.2 min on 16 vCPUs (Intel Xeon).", "Our DFT code, r²SCAN single point with electric field gradients on a coarser k-mesh as a check (18 atoms, 336 k-points, spin-polarised): 2.0 min on 16 vCPUs (Intel Xeon).", "Our DFT code, r²SCAN single point (18 atoms, 400 k-points, spin-polarised): 97 s on 16 vCPUs (AMD EPYC).", "Together these used 2.1 vCPU-hours."]}}